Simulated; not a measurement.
{"formula": "La2MgCrO6", "space_group": "P-1", "property": "magnetic ordering temperature, exchange couplings and magnons", "method": {"name": "r²SCAN+U (U = 1 eV on Cr) fit to collinear orders' energies, with a classical Monte Carlo", "program": "The DFT code and UppASD 6.0.2", "known_error": "On oxides and fluorides with a U it was mostly too low, and came within a quarter of the measured ordering temperature for 7 of 9 in our first test but only 1 of 11 in a second, where it gave 0.1 to 2 times the measured one, and it was far too high for a ferromagnetic iodide."}, "notes": ["The couplings are from the energies of collinear orders, with the relaxed crystal held. 17 runs were made, in cells of up to 40 atoms. The k-meshes have 48 to 90 points.", "The magnons are from linear spin-wave theory without anisotropy.", "The Curie–Weiss temperature is much rougher than an ordering temperature, and can have the wrong sign where couplings compete.", "A coupling's neighbours are the number of such pairs that an atom of its first site has, on average.", "With the same couplings, quantum spins S would have mean-field and Curie–Weiss temperatures (S + 1)/S times as large as these classical ones.", "With a U the couplings and magnons may still be too strong. Classical spins order too low, which can hide that in the temperature.", "The remaining notes are on the crystal's structure and ground state.", "r²SCAN+U can choose the wrong magnetic order, or give one to a crystal that really has none.", "With a U, an order of the d orbitals can distort a crystal far more than it really does."], "structure": {"cell": {"a": 5.44, "b": 5.469, "c": 5.502, "alpha": 60.39, "beta": 60.67, "gamma": 89.81}, "sites": [["La", "2i", 0.2437, 0.743, 0.5056], ["Mg", "1a", 0, 0, 0], ["Cr", "1e", 0.5, 0.5, 0], ["O", "2i", 0.2147, 0.2995, 0.0047], ["O", "2i", 0.2215, 0.2982, 0.4896], ["O", "2i", 0.334, 0.8133, 0.9313]], "relaxed_in": "r²SCAN+U (U = 1 eV on Cr)", "starting_structure": "a calculated one from the Materials Project"}, "values": {"neel_temperature_K": 12, "mean_field_temperature_K": 15, "curie_weiss_temperature_K": -10, "model_keeps_the_order": true, "magnon_bandwidth_meV": 4.6, "fastest_magnon_speed_km_per_s": 2.2, "slowest_magnon_speed_km_per_s": 1.2, "mean_spins_with_what_they_induce_μB": {"Cr": 2.0}, "chief_couplings": [{"pair": "Cr–Cr", "distance_Å": 5.47, "neighbours": 2, "spins": "parallel", "J_meV": 0.31}, {"pair": "Cr–Cr", "distance_Å": 5.5, "neighbours": 2, "spins": "opposed", "J_meV": -0.77}, {"pair": "Cr–Cr", "distance_Å": 5.52, "neighbours": 2, "spins": "opposed", "J_meV": -0.3}, {"pair": "Cr–Cr", "distance_Å": 5.52, "neighbours": 2, "spins": "opposed", "J_meV": -0.22}, {"pair": "Cr–Cr", "distance_Å": 5.56, "neighbours": 2, "spins": "opposed", "J_meV": -0.38}]}, "ground_state": {"method": "r²SCAN+U", "program": "dft", "energy_above_hull_meV_per_atom": 0, "magnetic_order": "antiferromagnetic"}, "notes_on_the_results": {"notes": ["They are fitted to E = −Σ J e·e over pairs of unit vectors, so a positive J favours parallel spins. There are 7 couplings, out to 7.7 Å, which take in those of longer bonds. Of the couplings, 2 are too small to tell from none, and taken as none. The fit misses the energies by 0.01 meV per spin, where those energies span 3.3 meV per spin.", "All of one atom's couplings add up to: Cr +3.96 meV. In such a sum each counts as positive where it favours this order. In the model, parallel spins lie 3.3 meV per spin above this order, with the structure held.", "In the model this order is stable against every small turn, so no spiral, canting or other order lies lower.", "The remaining notes are on the crystal's structure and ground state.", "The crystal's relaxation began in space group R-3 with 10 atoms in the primitive cell, and didn't keep that symmetry.", "In our tests on oxides of tetravalent or pentavalent Cr, so narrow a gap in r²SCAN with a U was typically a quarter of HSE06's. So it may be several times too narrow, though the only one that we could set against measurement was too wide."]}, "run_times": {"this_property": ["r²SCAN+U single point, 17 runs (spin-polarised): from 17 s (20 atoms, 90 k-points) to 54 s (40 atoms, 48 k-points) on 16 vCPUs (AMD EPYC), summing to 9.8 min.", "UppASD, classical Heisenberg Monte Carlo temperature scan with the model's ground state and spin waves (2 spins and 10 couplings per cell, supercells of some thousands of spins): 25 s on 16 vCPUs (AMD EPYC).", "Together these used 2.7 vCPU-hours."]}}